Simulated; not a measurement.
{"material": "amorphous Ti₈₃Zr₁₇ oxide", "nominal_atomic_percent": {"O": 66.67, "Ti": 27.67, "Zr": 5.67}, "how_its_cells_were_made": "The learned potential PET-MAD-S 1.6 cooled 6 melts of about 101 atoms (starting temperature 3000 to 3400 K) at 65 to 74 K/ps, with its pressure corrected to DFT's, to 45% of their starting temperature, and then to 300 K in a few ps. VASP, in r²SCAN+rVV10 without spin, then relaxed each glass's atoms and volume at 0 K. Springs kept the hot anions from pairing. So fast a quench leaves more disorder than a real glass has, and the composition may really crystallise or unmix.", "cell": "Number 1 of 6. One cell's values scatter about the glass's.", "atoms_in_the_cell": {"O": 68, "Ti": 28, "Zr": 6}, "structure": {"method": "A learned potential's quench, last relaxed in r²SCAN+rVV10 by our DFT code.", "cubic_cell_side_angstrom": 10.597, "positions_angstrom": {"O": [[1.55, 8.75, 8.19], [0.19, 5.7, 8.53], [8.02, 0.7, 9.74], [4.14, 7.83, 4.34], [8.39, 0.03, 1.98], [8.47, 1.43, 6.14], [5.12, 2.41, 5.57], [0.06, 3.91, 0.74], [1.23, 0.61, 2.84], [5.78, 0.14, 4.85], [6.13, 1.25, 1.87], [1.82, 3.3, 2.76], [1.61, 3.45, 9.42], [2.32, 8.02, 2.83], [7.22, 5.75, 1.47], [1.08, 5.87, 2.25], [6.33, 5.39, 4.39], [9.56, 9.33, 9.41], [10.19, 6.6, 0.36], [2.11, 7.21, 0.01], [4.89, 4.71, 6.34], [10.17, 8.97, 2.78], [8.15, 8.3, 1.01], [9.29, 2.87, 8.9], [6.87, 9.3, 8.2], [7.77, 7.46, 9.35], [4.21, 3.23, 8.54], [6.58, 8.13, 5.87], [9.87, 2.7, 3.51], [0.77, 9.73, 5.44], [4.54, 9.78, 7.06], [7.22, 3.67, 7.4], [3.58, 5.14, 3.55], [3.91, 2.2, 3.21], [6.02, 9.95, 10.55], [9.83, 1.51, 0.8], [7.9, 3.28, 1.49], [6.29, 8.76, 2.95], [8.33, 4.2, 5.01], [5.5, 4.08, 1.86], [6.56, 2.62, 10.04], [6.24, 1.06, 7.54], [4.38, 8.02, 9.36], [3.03, 0.65, 5.1], [5.31, 5.35, 9.9], [2.84, 1.27, 7.51], [8.45, 9.89, 4.49], [3.1, 4.93, 0.71], [2.94, 5.75, 8.67], [2.94, 6.53, 6.08], [8.84, 7.37, 4.24], [1.35, 1.08, 9.88], [5.81, 6.53, 7.59], [3.72, 2.23, 0.54], [8.89, 8.87, 6.77], [6.82, 2.84, 3.9], [0.54, 5.01, 4.47], [10.07, 3.9, 6.67], [9.12, 5.24, 3.0], [8.56, 6.08, 6.87], [3.93, 10.18, 2.0], [0.19, 0.52, 7.76], [8.09, 4.99, 9.77], [0.29, 7.1, 5.78], [0.87, 1.99, 5.36], [0.71, 9.68, 0.6], [3.94, 0.32, 9.61], [4.62, 7.26, 1.44]], "Ti": [[5.55, 1.56, 3.72], [3.7, 3.93, 2.16], [7.4, 4.49, 3.03], [9.49, 5.79, 4.96], [0.09, 4.16, 2.68], [6.4, 3.77, 5.69], [8.4, 6.55, 0.26], [7.42, 2.07, 8.48], [0.59, 9.98, 9.17], [7.82, 1.54, 0.9], [3.93, 6.67, 10.52], [9.85, 8.76, 5.26], [10.4, 0.04, 1.87], [1.37, 0.56, 6.41], [3.0, 2.07, 9.4], [8.04, 8.93, 2.89], [4.53, 4.93, 8.18], [6.58, 4.33, 0.27], [9.56, 2.65, 5.36], [2.08, 1.79, 3.81], [0.09, 2.47, 10.04], [7.8, 9.33, 9.97], [5.02, 9.58, 8.84], [9.22, 4.7, 8.03], [4.42, 8.53, 2.7], [4.71, 0.6, 0.77], [7.39, 7.45, 7.46], [4.32, 0.89, 6.41]], "Zr": [[2.19, 6.41, 4.09], [1.27, 5.29, 10.4], [1.54, 6.92, 7.46], [0.82, 7.83, 1.55], [5.17, 6.66, 5.55], [7.25, 10.2, 6.2]]}}, "density": {"method": "The volume that VASP's r²SCAN+rVV10 gave after the learned potential's quench.", "known_error": "It was 4% from the measured density (root mean square) in 45 oxide glasses and dense films.", "g_per_cm3": 4.15}, "thermal_conductivity": {"method": "Calculated by the harmonic theory of Allen and Feldman, in r²SCAN+rVV10 without spin, by our plane-wave PAW DFT code. That relaxed the cell's atoms again at its volume, to 0.003 eV/Å, and found its force constants by perturbation theory, at 500 eV and Γ. They were interpolated to 4×4×4 wavevectors, with the long-ranged forces of the Born charges. A mode's diffusivity sums its couplings to the others by the heat flux, and we gave that sum's delta function a Gaussian's standard deviation of 1.2 meV, which is four spacings of the lower half of the modes. The modes have Bose–Einstein statistics, and the structure is frozen at every temperature. Anharmonicity, the long free paths of sound waves, any electrons' heat and a film's interfaces are left out.", "known_error": "It usually reads low, and it failed its check on films. For about 55 bulk oxide glasses at room temperature, it gave a median 0.8 of the measured value, and 0.65 to 1.1 for eight in ten. About a quarter of those were measured as diffusivities, which we multiplied by our own heat capacities. For 19 oxide and nitride films the median was 0.8 too, but that range was 0.5 to 1.6, and it predicted the changes between one laboratory's films no better than assuming none. In–Zn and In–Ga–Zn oxides read 0.45 to 0.75, and no oxide of Hf or Zr could be checked. Other temperatures are nearly unchecked, and the cold values can be much lower still, as Si₃N₄'s was at 100 K.", "at_300_k_w_per_m_k": 1.13, "along_x_y_and_z_at_300_k_w_per_m_k": [1.05, 1.17, 1.18], "by_temperature_w_per_m_k": {"100 K": 0.496, "150 K": 0.738, "200 K": 0.916, "250 K": 1.04, "300 K": 1.13, "400 K": 1.25, "500 K": 1.31, "600 K": 1.35}}, "dielectric_response": {"method": "Perturbation theory in r²SCAN+rVV10 by our DFT code, on a shifted 2×2×2 mesh, with the ions' part from the harmonic modes at Γ. One soft mode can dominate that part in a cell.", "known_error": "These weren't themselves checked against measurements. In 356 oxide cells both constants were a median 2% above those of a method in VASP, whose static constant erred by about 25% against measured oxides. That one was 1.6 to 1.8 times too high for five of nine films with much La or Zr, and only 0.4 to 0.6 of the four highest measured constants, those of Nb₂O₅, SrTa₂O₆, LaLuO₃ and a bismuth borate.", "electronic_dielectric_constant": 5.42, "static_dielectric_constant": 30.9, "mean_born_charges_e": {"O": -2.67, "Ti": 5.31, "Zr": 5.5}}, "run_times": ["r²SCAN+rVV10 relaxation, perturbation theory with a field and Allen–Feldman sums in our DFT code (102 atoms): 595 s on 16 vCPUs (AMD EPYC)."]}